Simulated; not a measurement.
{"formula": "LaPd9Au3", "space_group": "C2/m", "property": "orbital make-up of the electronic states", "method": {"name": "r²SCAN, with Löwdin's projections of the states", "program": "our DFT code", "known_error": "In our tests on 61 crystals, our DFT code and VASP agreed within 0.05 eV on a centre and 1 point on a share nine times in ten, but another choice of orbitals often changes a share by 10 to 60% of itself, and typically moves a centre by 0.1 eV, or by 0.3 for an early metal's d and 0.7 for a metal's p."}, "notes": ["Our DFT code projects the states on free atoms' orbitals, made orthogonal by Löwdin's method, and our own script averages over energy, so counts and shares are approximate.", "A shell's centre is the mean energy of the middle 80% of its filled states, over all its element's atoms, and its marks are the means around their 10% and 90% points. Its count includes its share of the bonds, so a formally empty shell has one too.", "Energies are from the Fermi level, and states are counted down to −12 eV, or −17 for La 5d. A shell may have gaps between its marks, so its centre is a mean and needn't be a level. Weight in a distant band can pull a mark far out, and the centre too.", "Densities of states are of both spins, and are converged to about 5%, except beside narrow peaks and in dips. Those at the Fermi level are averaged over about 0.1 eV, so beside a steep edge they take in its tail.", "The rest of the states lies in shells that aren't named, such as most elements' outer s, or in no orbital, as between the atoms. Most metals' empty p shells aren't projected on, so their neighbours' counts and shares take in part of that weight.", "The d shell of La is wide enough to take in part of the neighbours' states, so its weight in the filled states and at the Fermi level can be too high.", "The f shell of La is empty in the free atom, so its count is mixed in from other states, and its weight in the filled states and at the Fermi level depends much on the projection.", "These states are calculated without spin–orbit coupling, which would split Au 5d."], "values": {"filled_shells": {"La 5d": {"electrons_per_atom": 1.8, "centre_eV": -2.8, "lower_mark_eV": -5.3, "upper_mark_eV": -0.8}, "La 4f": {"electrons_per_atom": 0.2, "centre_eV": -1.87, "lower_mark_eV": -4.4, "upper_mark_eV": -0.6}, "Pd 4d": {"electrons_per_atom": 9.4, "centre_eV": -2.1, "lower_mark_eV": -4.3, "upper_mark_eV": -0.5}, "Au 5d": {"electrons_per_atom": 9.7, "centre_eV": -4.37, "lower_mark_eV": -5.8, "upper_mark_eV": -1.4}}, "states_at_the_fermi_level_per_eV_per_atom": 0.83, "mean_states_per_eV_per_atom_in_ranges_from_the_fermi_level": {"−1.5 to 0 eV": 1.88, "−0.3 to 0 eV": 1.29, "0 to 0.3 eV": 0.47, "0 to 1.5 eV": 0.34}, "shares_at_the_fermi_level_percent": {"Pd 4d": 76, "Au 5d": 9, "La 5d": 2, "the rest": 13}, "states_at_the_fermi_level_per_eV_per_atom_of_its_element": {"La 5d": 0.27, "La 4f": 0.015, "Pd 4d": 0.91, "Au 5d": 0.32}}, "structure": {"cell": {"a": 5.379, "b": 12.98, "c": 6.972, "beta": 112.22}, "sites": [["La", "2a", 0, 0, 0], ["Pd", "2d", 0, 0.5, 0.5], ["Pd", "8j", 0.1049, 0.3916, 0.2199], ["Pd", "8j", 0.1772, 0.1747, 0.3525], ["Au", "2c", 0, 0, 0.5], ["Au", "4e", 0.25, 0.25, 0]], "relaxed_in": "r²SCAN", "starting_structure": "a calculated one from the Alexandria database"}, "ground_state": {"method": "r²SCAN", "program": "our DFT code", "energy_above_hull_meV_per_atom": 52, "magnetic_order": "none"}, "notes_on_the_results": {"notes": ["Within 1.5 eV of the Fermi level the density of states, per eV and atom and averaged over about 0.1 eV, is highest (2.38) at −0.80 eV. Within 1.5 eV of the Fermi level it is lowest (0.28) at +0.35 eV."]}, "run_times": {"this_property": ["Our DFT code, r²SCAN single point with density of states (13 atoms, 384 k-points, 1,960-point k-mesh for the density of states): 2.0 min on 16 vCPUs (Intel Xeon)."]}}